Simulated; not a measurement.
{"formula": "SrMgGe", "space_group": "P-62m", "property": "optical response and colour of a metal", "method": {"name": "r²SCAN", "program": "dft", "known_error": "In our tests on 21 metals, its reflectance near 633 nm missed the measured one by 4 percentage points in the median, but by 19 to 28 in copper, TiN and AuAl₂, and in an earlier test by 38 in VN."}, "notes": ["The spectrum is that of independent particles, without local fields or spin–orbit coupling. The free electrons' damping isn't calculated, but taken as 0.1 eV. The transitions between bands are smeared by 0.1 eV, and their lifetimes, which would smooth peaks and dips, are left out.", "A reflectance is a flat surface's at normal incidence, and the colour is that of its mirror reflection in daylight. They and ε are means over polarisations. The film is free-standing and has that mean ε, and the sunlight is AM1.5G. The sphere is far smaller than the wavelength, and a value for a range is a mean over photon energy."], "caution": "Some of these results are doubtful; see the notes after them.", "values": {"unscreened_plasma_energy_of_free_electrons_eV": null, "polarisation_of_plasmon_and_onset": "none, as they are those of the mean ε", "lowest_plasmon_eV": null, "interband_onset_eV": null, "reflectance_percent": {"450 nm": 54, "550 nm": 57, "633 nm": 60, "650 nm": 61}, "permittivity_at_633_nm": {"ε1": 6.0, "ε2": 35}, "interband_ε2": {"0.5 eV": 2.2, "0.75 eV": 1.9, "1 eV": 2.3, "1.25 eV": 4.3, "1.5 eV": 15, "2 eV": 33, "3 eV": 15, "5 eV": 4.0}, "colour_CIELAB": {"L*": 80, "a*": 1, "b*": 4, "C*": 4}, "sunlight_absorbed_by_an_opaque_piece_percent": 48, "daylight_through_a_10_nm_film_percent": 17, "width_of_hyperbolic_range_eV": 0.0, "absorption_of_a_small_sphere_in_water_um2_per_um3": {"400 to 700 nm": 13, "700 to 1350 nm": 1.1}, "mean_interband_ε2_from_800_to_2500_nm": 4.4}, "structure": {"cell": {"a": 7.56, "c": 4.703}, "sites": [["Sr", "3f", 0.4224, 0, 0], ["Mg", "3g", 0.748, 0, 0.5], ["Ge", "1a", 0, 0, 0], ["Ge", "2d", "1/3", "2/3", 0.5]], "relaxed_in": "r²SCAN", "starting_structure": "a calculated one from the Alexandria database"}, "ground_state": {"method": "r²SCAN", "program": "dft", "energy_above_hull_meV_per_atom": 52, "magnetic_order": "none"}, "notes_on_the_results": {"notes": ["In this method it is a semimetal, whose few free carriers depend on how the Fermi level is smeared. Their plasma energy comes out about 0.4 eV (0.4 across c and 0.6 along c), which is too rough to count as a value, and the plasmon gets none either.", "Up to 8 eV, the mean ε₂ of the transitions between bands has a local peak of 40 at 1.9 eV. It is already over 1 at 0.3 eV, the lowest energy that is looked at, so no onset is given.", "The absorption of a small sphere of it in water has no strong, clear peak between 0.5 and 5 eV, but rises to 133 μm² per μm³ by 5 eV. The sphere's plasmon needs ε₁ near −3.5 and a small ε₂.", "From 2.12 eV to 2.94 eV, ε₁ is negative for one polarisation and positive for another, and that is the widest of several such stretches. But to count as hyperbolic it has to be larger in size than ε₂ in both, and no such range is 0.05 eV wide. Within that stretch it comes nearest at 2.48 eV, where ε is 2.3 + 21i across c and −3.6 + 14i along c.", "The remaining notes are on the crystal's structure and ground state.", "The crystal lies 52 meV per atom above another structure of this formula, one built by analogy with a form of BaMgGe, in space group P4/nmm.", "Another structure of this formula, one from the Materials Project in space group Pnma, lies 41 meV per atom below the crystal.", "The ground state's bands, in r²SCAN, touch or overlap only slightly, and that functional can close a real gap."]}, "run_times": {"this_property": ["r²SCAN single point with independent-particle optics (9 atoms, 200 k-points, 131 bands, k·p interpolation between the k-points): 1.7 min on 4 vCPUs (Intel Xeon)."]}}